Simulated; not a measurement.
{"material": "amorphous SiO₂/largely crystalline HfO₂ with an oxide layer of 75% P and 25% Ga", "family": "dipole layers between amorphous silica and largely crystalline hafnia", "design": {"dopant": "P", "codopant": "Ga", "share": 25}, "added_cations_1e14_per_cm2": {"Ga": 1.81, "P": 5.44}, "method": "Learned potentials made this structure. NEP89 quenched the two films, and PET-MAD relaxed them, and then, with every mass set to 25 u, melted the middle of the stack at 5000 K, held it at 3200 K for 4.5 ps, cooled it to 1400 K in 9 ps and then to 100 K, and relaxed it. r²SCAN at 500 eV (PAW, Γ point, dipole correction) then relaxed it for up to 12 steps, towards 0.12 eV/Å. Atoms tagged 0 stayed where the potentials put them, and those tagged 2 moved as one body. The undoped stacks' and crystalline oxides' values were calculated beforehand in the DFT code, with the same PAW files. A threshold shift is the vacuum step of a blank, which is the same stack with a layer of HfO₂, less this stack's. In trials with P alone, no chain of bonds joined the silica to the hafnia in 3 of 16 cells. The shift of such a cell is that of two separate faces with the oxide between them, and not of a bonded gate stack.", "check_against_measurements": "This method missed its check: for six elements, differences between mean shifts were 0.32 V off, where 0.25 was allowed and predicting no change gives 0.44. That supports a large change's direction, and not its size. The other quantities are unchecked. No measured shift was compared for Ga. No measured shift was compared for P.", "limits": "There is no silicon channel, gate metal or fixed charge, and the layer was put at the interface by hand. The potentials have no explicit long-range electrostatics. PET-MAD's energies favour large dipoles more than r²SCAN's do, so it probably exaggerates differences between layers. The slab's free faces can set its gap. The melt's height is fixed by an assumed volume for each oxide, which the added thickness mostly repeats.", "note": "This is one small glass. Its step scatters from glass to glass by 0.6 to 1.2 V, depending on the layer, so only the mean of many is a prediction. A state's shares are as the DFT code divides it among the atoms, and another division would give other shares.", "zero_of_the_shifts": "The blank only adds HfO₂ to HfO₂, which should shift nothing, yet its vacuum step lies 0.26 ± 0.05 V from that of the stack with no layer, for an unknown cause. So the zero of these shifts is unsure by about that much, and those from the blank were mostly more negative than the measured ones.", "threshold_shift_of_all_cells_V": {"mean": -0.287, "standard_error": 0.1, "cells": 124, "mean_from_the_stack_with_no_layer": -0.021}, "r2SCAN": {"vacuum_step_hafnia_less_silica_eV": -0.366, "slab_gap_eV": 3.572, "highest_filled_state_shares": {"Si": 0.0, "O": 0.95, "Hf": 0.05, "P": 0.0, "Ga": 0.0}, "lowest_empty_state_shares": {"Si": 0.06, "O": 0.54, "Hf": 0.02, "P": 0.02, "Ga": 0.36}, "threshold_shift_V": -1.16, "largest_force_left_eV_per_angstrom": 0.177, "dopants": {"Ga": {"effective_coordination_number": 3.68, "oxygen_bond_angstrom": 1.825, "share_of_its_oxygens_on_Si": 0.57, "share_of_its_oxygens_on_Hf": 0.0}, "P": {"effective_coordination_number": 3.95, "oxygen_bond_angstrom": 1.534, "share_of_its_oxygens_on_Si": 0.17, "share_of_its_oxygens_on_Hf": 0.65}}, "Si_O_Si_bridges": 45, "oxygens_on_one_Si": 7, "O_O_bonds": 0}, "structure_from_the_learned_potentials": {"cell_angstrom": [10.5, 10.5, 30.0], "elements": "Si Si O O Si O Si O Si Si O O O O O O Si O O Si O O Si O O O O O Si O O O O Si O O Si Si O O Si O Si Si O O Si Si O O O O O O Si O O O O O O O Si O O Si O Si Si O O Si O O O Hf Hf O Hf Hf O Hf Hf O O O O O O Hf O O O O O O O O O Hf Hf O O O Hf Hf O O O Hf O O O O Hf O Hf O O Hf Hf O Hf Hf Hf Hf O O O O O Hf O Hf O O O O O Hf O O O Hf O O O O O P Ga O O P O O Ga P O O O O O P O P O P O O", "tags": "10101111000111100010000110110000000110011110001110101001110001100001000111221222111212212211122122212112111212222121112212112121112222112121112211111111111111111111111111", "positions_angstrom": [[1.172, 3.566, 11.973], [3.743, 7.962, 6.259], [10.264, 7.408, 12.624], [6.683, 7.696, 8.154], [9.953, 5.983, 11.901], [1.191, 7.903, 9.544], [7.297, 8.488, 10.88], [2.716, 5.634, 9.334], [7.82, 4.75, 7.312], [2.595, 2.684, 7.589], [5.491, 1.182, 6.426], [0.66, 0.714, 10.697], [6.216, 3.972, 12.229], [8.899, 8.543, 10.538], [4.758, 10.175, 13.442], [7.615, 5.301, 8.831], [2.109, 6.927, 8.569], [10.08, 1.79, 8.425], [6.548, 7.041, 10.535], [6.416, 6.373, 9.039], [4.412, 10.348, 8.388], [3.906, 3.559, 7.908], [4.159, 0.345, 6.851], [8.689, 2.023, 15.923], [7.175, 8.759, 12.47], [9.396, 4.462, 7.149], [4.57, 2.322, 12.804], [4.615, 0.608, 10.84], [6.806, 7.455, 6.543], [1.114, 6.364, 7.437], [6.284, 1.548, 8.922], [2.072, 2.208, 9.025], [2.573, 7.153, 5.407], [4.028, 4.717, 9.029], [5.128, 5.672, 8.376], [0.359, 3.294, 10.563], [10.031, 7.758, 9.631], [6.64, 1.864, 7.357], [7.368, 5.939, 6.287], [2.748, 3.644, 11.89], [0.978, 0.738, 12.29], [0.547, 4.956, 12.5], [0.489, 8.494, 13.532], [9.496, 8.738, 6.615], [3.752, 9.564, 5.959], [1.523, 3.654, 6.915], [4.216, 0.855, 12.349], [0.611, 1.985, 9.649], [4.609, 4.161, 10.429], [0.493, 5.216, 5.219], [8.507, 5.405, 12.3], [6.892, 3.44, 7.08], [2.609, 0.412, 12.552], [9.544, 8.254, 8.176], [1.056, 6.641, 5.845], [9.962, 6.254, 10.3], [0.203, 10.041, 13.068], [0.734, 2.228, 12.866], [3.296, 7.754, 7.824], [2.926, 1.389, 6.698], [8.011, 1.134, 6.959], [2.087, 8.321, 13.613], [4.462, 3.842, 12.053], [10.473, 7.84, 5.662], [5.292, 7.533, 5.927], [9.605, 1.288, 6.931], [10.063, 10.273, 6.549], [5.497, 0.261, 9.527], [0.107, 3.94, 6.211], [7.954, 8.522, 6.072], [10.096, 2.412, 5.823], [7.3, 4.723, 13.076], [5.635, 2.696, 21.024], [8.673, 9.563, 20.478], [1.833, 4.105, 22.964], [8.552, 0.604, 24.345], [7.012, 2.602, 19.634], [4.551, 7.61, 22.77], [3.306, 0.606, 24.355], [5.967, 2.356, 23.245], [5.632, 5.902, 21.161], [1.748, 9.274, 19.0], [10.133, 2.722, 17.313], [9.803, 4.108, 22.759], [0.486, 2.368, 21.111], [9.802, 0.607, 22.763], [4.602, 2.36, 24.721], [5.976, 9.054, 20.946], [4.552, 0.61, 22.767], [0.719, 5.856, 23.245], [7.262, 6.682, 16.894], [6.282, 3.099, 15.973], [8.411, 7.166, 19.518], [9.801, 7.608, 22.76], [1.832, 7.608, 22.965], [3.207, 8.999, 20.252], [9.85, 2.359, 24.719], [7.41, 9.357, 24.769], [7.409, 5.852, 24.774], [9.885, 7.788, 20.693], [5.967, 9.356, 23.247], [2.67, 0.393, 15.388], [10.444, 4.446, 18.688], [2.159, 2.357, 24.78], [1.697, 5.48, 19.432], [9.901, 0.712, 20.567], [2.572, 3.952, 20.272], [2.16, 9.357, 24.78], [0.592, 9.407, 21.128], [3.304, 7.607, 24.357], [7.081, 0.606, 22.954], [4.552, 4.114, 22.77], [1.832, 0.607, 22.967], [9.224, 2.146, 18.948], [0.719, 2.356, 23.249], [8.316, 2.274, 21.143], [8.632, 5.797, 18.146], [0.407, 0.17, 18.95], [9.851, 9.353, 24.72], [8.556, 7.603, 24.346], [9.65, 3.797, 20.661], [7.408, 2.354, 24.768], [7.064, 9.507, 19.325], [4.546, 7.69, 20.715], [0.718, 9.356, 23.248], [4.543, 3.902, 16.779], [7.082, 4.106, 22.955], [7.988, 9.05, 17.465], [6.677, 0.83, 18.883], [5.265, 3.907, 18.639], [7.078, 7.604, 22.961], [3.304, 4.106, 24.356], [9.85, 5.854, 24.716], [8.555, 4.104, 24.344], [0.255, 5.713, 21.048], [2.868, 4.06, 15.28], [4.601, 5.857, 24.731], [7.975, 4.471, 19.567], [2.158, 5.857, 24.776], [4.479, 4.333, 20.575], [3.545, 6.226, 19.705], [0.456, 4.168, 16.036], [4.603, 9.359, 24.726], [5.964, 5.854, 23.253], [2.479, 4.932, 17.466], [4.86, 5.62, 15.624], [8.387, 4.177, 16.794], [7.984, 3.794, 14.28], [3.821, 2.068, 16.856], [7.781, 3.242, 15.716], [3.062, 9.695, 14.129], [1.576, 8.369, 16.987], [4.632, 7.493, 13.91], [5.006, 6.027, 14.168], [5.77, 8.316, 18.083], [10.458, 8.205, 15.075], [6.019, 8.73, 13.799], [0.668, 7.444, 16.238], [1.35, 1.756, 16.962], [0.86, 7.448, 19.344], [4.243, 5.143, 13.175], [2.974, 10.49, 17.844], [1.594, 6.313, 15.536], [2.697, 1.029, 16.795], [10.124, 6.71, 17.026], [1.816, 4.8, 16.048], [6.545, 5.97, 13.863], [6.843, 8.168, 16.954], [6.547, 9.654, 10.032], [6.378, 8.696, 15.584]]}, "structure_after_r2SCAN": {"cell_angstrom": [10.5, 10.5, 30.0], "elements": "Si Si O O Si O Si O Si Si O O O O O O Si O O Si O O Si O O O O O Si O O O O Si O O Si Si O O Si O Si Si O O Si Si O O O O O O Si O O O O O O O Si O O Si O Si Si O O Si O O O Hf Hf O Hf Hf O Hf Hf O O O O O O Hf O O O O O O O O O Hf Hf O O O Hf Hf O O O Hf O O O O Hf O Hf O O Hf Hf O Hf Hf Hf Hf O O O O O Hf O Hf O O O O O Hf O O O Hf O O O O O P Ga O O P O O Ga P O O O O O P O P O P O O", "tags": "10101111000111100010000110110000000110011110001110101001110001100001000111221222111212212211122122212112111212222121112212112121112222112121112211111111111111111111111111", "positions_angstrom": [[1.074, 3.613, 11.942], [3.743, 7.962, 6.259], [10.158, 7.448, 12.608], [6.683, 7.696, 8.154], [9.839, 6.017, 11.913], [1.169, 7.879, 9.55], [7.262, 8.505, 10.893], [2.719, 5.638, 9.324], [7.82, 4.75, 7.312], [2.595, 2.684, 7.589], [5.491, 1.182, 6.426], [0.591, 0.748, 10.657], [6.096, 4.025, 12.218], [8.858, 8.575, 10.522], [4.615, 10.231, 13.355], [7.615, 5.301, 8.831], [2.109, 6.927, 8.569], [10.08, 1.79, 8.425], [6.533, 7.05, 10.53], [6.416, 6.373, 9.039], [4.412, 10.348, 8.388], [3.906, 3.559, 7.908], [4.159, 0.345, 6.851], [8.358, 2.266, 16.08], [7.121, 8.775, 12.486], [9.396, 4.462, 7.149], [4.45, 2.363, 12.793], [4.541, 0.684, 10.804], [6.806, 7.455, 6.543], [1.114, 6.364, 7.437], [6.284, 1.548, 8.922], [2.072, 2.208, 9.025], [2.573, 7.153, 5.407], [4.028, 4.717, 9.029], [5.128, 5.672, 8.376], [0.308, 3.345, 10.505], [10.002, 7.764, 9.642], [6.64, 1.864, 7.357], [7.368, 5.939, 6.287], [2.646, 3.668, 11.83], [0.865, 0.798, 12.251], [0.431, 4.983, 12.488], [0.301, 8.593, 13.507], [9.496, 8.738, 6.615], [3.752, 9.564, 5.959], [1.523, 3.654, 6.915], [4.083, 0.913, 12.3], [0.6, 2.02, 9.635], [4.559, 4.119, 10.409], [0.493, 5.216, 5.219], [8.383, 5.464, 12.318], [6.892, 3.44, 7.08], [2.484, 0.457, 12.495], [9.544, 8.254, 8.176], [1.056, 6.641, 5.845], [9.878, 6.27, 10.306], [0.045, 10.114, 12.98], [0.616, 2.282, 12.822], [3.296, 7.754, 7.824], [2.926, 1.389, 6.698], [8.011, 1.134, 6.959], [1.886, 8.403, 13.685], [4.357, 3.861, 12.029], [10.473, 7.84, 5.662], [5.292, 7.533, 5.927], [9.605, 1.288, 6.931], [10.063, 10.273, 6.549], [5.466, 0.288, 9.543], [0.107, 3.94, 6.211], [7.954, 8.522, 6.072], [10.096, 2.412, 5.823], [7.158, 4.79, 13.081], [5.05, 3.221, 20.947], [8.087, 10.078, 20.204], [1.198, 4.672, 22.854], [7.918, 1.171, 24.236], [6.387, 3.072, 19.51], [3.916, 8.177, 22.66], [2.671, 1.173, 24.245], [5.332, 2.923, 23.135], [5.054, 6.442, 21.053], [1.14, 9.863, 18.982], [9.844, 2.784, 17.495], [9.169, 4.675, 22.65], [-0.167, 2.925, 21.006], [9.168, 1.174, 22.654], [3.967, 2.926, 24.612], [5.378, 9.588, 20.824], [3.917, 1.177, 22.658], [0.085, 6.423, 23.136], [6.736, 7.051, 16.846], [5.934, 3.317, 15.924], [7.926, 7.527, 19.406], [9.166, 8.174, 22.651], [1.197, 8.175, 22.856], [2.597, 9.489, 20.154], [9.215, 2.926, 24.61], [6.775, 9.924, 24.66], [6.775, 6.419, 24.665], [9.293, 8.299, 20.555], [5.332, 9.923, 23.138], [2.559, 0.489, 15.286], [9.932, 4.754, 18.721], [1.525, 2.924, 24.671], [1.118, 5.94, 19.381], [9.221, 1.29, 20.474], [1.997, 4.465, 20.268], [1.526, 9.924, 24.67], [-0.028, 10.032, 20.921], [2.67, 8.173, 24.247], [6.447, 1.173, 22.844], [3.917, 4.681, 22.66], [1.197, 1.173, 22.857], [8.425, 2.495, 18.851], [0.084, 2.923, 23.139], [7.694, 2.796, 21.076], [8.123, 6.138, 18.029], [-0.045, 1.083, 18.778], [9.216, 9.92, 24.61], [7.921, 8.17, 24.237], [8.992, 4.352, 20.628], [6.774, 2.921, 24.659], [6.402, 10.043, 19.175], [3.975, 8.192, 20.596], [0.084, 9.922, 23.139], [4.149, 4.147, 16.65], [6.447, 4.673, 22.845], [7.359, 9.473, 17.358], [5.912, 1.324, 18.757], [4.731, 4.32, 18.539], [6.444, 8.171, 22.852], [2.67, 4.673, 24.246], [9.216, 6.421, 24.607], [7.92, 4.671, 24.235], [-0.336, 6.261, 20.96], [2.427, 4.384, 15.296], [3.967, 6.424, 24.622], [7.37, 4.919, 19.455], [1.524, 6.424, 24.666], [3.908, 4.852, 20.479], [2.951, 6.721, 19.629], [0.022, 4.361, 16.155], [3.969, 9.926, 24.616], [5.33, 6.421, 23.143], [2.014, 5.216, 17.514], [4.537, 5.85, 15.496], [7.924, 4.54, 16.724], [7.768, 3.848, 14.283], [3.454, 2.316, 16.716], [7.455, 3.459, 15.758], [2.946, 9.74, 14.095], [1.093, 8.732, 16.961], [4.485, 7.566, 13.614], [4.812, 6.134, 14.038], [5.186, 8.656, 18.043], [10.094, 8.43, 14.986], [5.857, 8.828, 13.718], [0.243, 7.744, 16.229], [0.985, 1.933, 16.539], [0.312, 8.007, 19.288], [4.085, 5.172, 13.099], [2.504, 10.832, 17.788], [1.127, 6.56, 15.592], [2.347, 1.257, 16.607], [9.663, 7.06, 17.017], [1.354, 5.046, 16.114], [6.368, 6.029, 13.851], [6.26, 8.508, 16.917], [6.487, 9.67, 10.067], [5.727, 8.947, 15.535]]}, "run_times": ["melt and quench of 2 cells with the learned potential PET-MAD, 64 runs (170 atoms): 2,056 to 5,456 s each on 4 vCPUs (AMD EPYC, Intel Xeon).", "r²SCAN relaxation, 127 runs (170 atoms): 117 to 1,226 s each on 16 vCPUs (AMD EPYC, Intel Xeon).", "HSE06 single point, 4 runs (170 atoms): 515 to 1,251 s each on 16 vCPUs (AMD EPYC, Intel Xeon)."]}